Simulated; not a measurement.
{"property": "how strain changes a hop's barrier", "host": "α-Al2O3", "formula": "Al2O3", "defect": "an interstitial In", "symbol": "In_i", "method": "Plane-wave PAW DFT, in a supercell of 190 sites with one k-point away from Γ, Gaussian smearing of 0.01 eV and no symmetry, at 0 K and without vibrations, dispersion or spin–orbit coupling. The starts are the lowest form and the highest saddle of the lowest path for long-range travel that a search with elastic bands had found in r²SCAN, without strain and with an older build. r²SCAN relaxed the atoms to 0.005 eV/Å without strain, and to 0.01 at each strain of the series. The saddle, to twice those forces, came from a minimum-mode search that tested its curvature and order once but not its ends, and was mostly followed by relaxations across that mode and our own Newton steps along it. HSE06 and PBEsol each moved the atoms again, without strain. Each method has its own lattice and elastic constants, and its cutoff's middle is 570 eV in r²SCAN, 510 eV in HSE06 and 510 eV in PBEsol. Each relaxed cell was searched for lower electronic states. A strained one starts from the unstrained structure and magnetic order, so another form may come lower under strain. Dipoles come from the stress less the perfect supercell's, averaged over the defect's own symmetry. Charged formation energies have Kumagai and Oba's correction, with r²SCAN's static permittivity and its slope in the strain. Their dipoles take the band edge's own slope, in place of the program's estimated offset. A barrier is a plain difference of energies.", "known_error": "This kind missed its check against measurements. The main methods missed five measured migration volumes, all small, by 93% of their mean size on average. Only one was in a host with a gap, germanium, where r²SCAN has the right sign but over twice the size. No saddle's anisotropy was checked. A migration volume can depend on the supercell's size, mostly in oxides and Ge. In r²SCAN a larger supercell changed 13 of 77 migration volumes by over 10% and 0.5 Å³, with a median of 19% among those. Ten of them were among the 32 in oxides, and two among the five in Ge.", "definitions": "Strain and stress are positive in tension. The conventional cell's a lies along x and its b in the plane of x and y, and tensors are listed as xx, yy, zz, yz, xz and xy. The elastic dipole is minus the formation energy's slope in the strain, with the atoms' chemical potentials fixed. The relaxation volume is that energy's slope in the pressure, where 1 Å³ is 6.24 meV/GPa. It's the crystal's change of volume at a fixed number of sites. An atom's listed neighbours are only its nearest, and may leave out bonds that are over about a tenth longer. A charged defect's values depend on where its electrons go, and have the Fermi level tied to the valence band's top unless they name the conduction band. Where a strain splits either edge, dipoles and slopes take its mean. The barrier is the saddle's energy over the lowest form's, which needn't lie beside it, and leaves out the defect's formation. The migration dipole is the saddle's less the mean over the lowest form's orientations, and a positive migration volume means that pressure raises the barrier. Under biaxial strain the crystal is a film on the named plane with a free face, and under uniaxial stress a bar along the named direction with free sides, both by linear elasticity. Slopes are for the printed orientation under each equivalent plane or direction. The series takes at each sign the one that lowers the energy most, as if the defect could turn, and does so for the form and the saddle separately, so it gives the easiest copy of this hop, which needn't be enough for long-range travel. The barrier's slopes hold only while a strain splits the lowest form's orientations by less than kT.", "notes": ["In its lowest form the added In has taken a site of Al, and the atom between the sites is the Al that it ousted.", "This charge needn't be the stable one at a given Fermi level.", "The series changes the barrier by more than the margin at which the search met another saddle on this path. No such rival was strained, so at the larger strains this needn't be the barrier to travel."], "host_crystal": {"space_group": "R-3c", "a_b_c_Å": {"r²SCAN": [4.759, 4.759, 12.996], "HSE06": [4.753, 4.753, 12.98], "PBEsol": [4.774, 4.774, 13.014]}, "volume_per_atom_Å3": {"r²SCAN": 8.5, "HSE06": 8.46, "PBEsol": 8.56}, "bulk_modulus_GPa": {"r²SCAN": 255, "HSE06": 258, "PBEsol": 242}, "elastic_constants_in_r²SCAN_GPa": {"C11": 499, "C12": 162, "C13": 119, "C14": 22, "C24": -22, "C33": 503, "C44": 150, "C56": 22, "C66": 168}, "band_gap_eV": {"r²SCAN": 7.15, "HSE06": 8.17, "PBEsol": 6.04}, "gap_under_pressure_meV_per_GPa": {"r²SCAN": 49.6, "HSE06": 51.3, "PBEsol": 49.4}}, "lowest_form": {"charge": 3, "net_spin_μB": 0, "structure_in_r²SCAN": {"point_group_within_0.1_Å": "1", "in_words": "One In has 6 O at 1.97 to 2.29 Å and 1 Al at 2.82 Å, and lies 0.20 Å from a site of Al, which in the perfect crystal has 6 neighbours at a mean 1.91 Å. One Al lies between the sites, with 6 O at 1.84 to 1.87 Å and 2 Al at 2.31 to 2.32 Å. The host's other largest moves are Al by 0.40 Å and Al by 0.39 Å.", "nearest_atoms_Å": ["In -1.26 0.73 -0.21", "Al 1.26 -0.73 0.21", "O 1.96 -2.05 1.27", "O 0.67 0.62 -0.92", "O 0.43 -2.00 -0.85", "O 2.02 0.59 1.27", "O 2.78 -0.77 -0.86", "O -0.27 -0.71 1.28", "O -2.23 2.28 -0.92", "O -1.95 -1.01 -0.93", "O -2.67 0.71 1.38", "O -0.38 1.96 1.37", "Al 1.20 -0.70 2.52", "Al 1.23 -0.73 -2.12", "Al -3.62 2.11 0.47"]}, "Bader_charges_and_volumes_in_r²SCAN": "In +1.99 e and 10.3 Å³; Al +2.58 e and 2.8 Å³; the perfect host's Al +2.60 e and 3.1 Å³; the perfect host's O -1.73 e and 12.1 Å³", "elastic_dipole_eV": {"r²SCAN": [22.8, 24.1, 62.7, 1.9, 0.5, -2.6], "HSE06": [22.4, 23.6, 62.1, 1.8, 0.6, -2.6], "PBEsol": [21.6, 22.8, 60.7, 1.5, 0.5, -2.4]}, "relaxation_volume_Å3": {"r²SCAN": 23.5, "HSE06": 23.0, "PBEsol": 23.8}, "relaxation_volume_with_the_Fermi_level_at_the_conduction_band_Å3": {"r²SCAN": 47.3, "HSE06": 47.6, "PBEsol": 47.6}}, "saddle": {"charge": 3, "net_spin_μB": 0, "structure_in_r²SCAN": {"point_group_within_0.1_Å": "-1", "in_words": "One In lies between the sites, with 2 O at 1.86 Å, 2 O at 2.23 Å and 2 Al at 2.61 Å. One Al lies between the sites, with 6 O at 1.78 to 2.03 Å and 1 Al at 2.33 Å. One O has 3 Al at 1.75 to 1.90 Å and 1 In at 1.86 Å, and lies 0.59 Å from a site of O, which in the perfect crystal has 4 neighbours at a mean 1.91 Å. A site of Al, which in the perfect crystal has 6 neighbours at a mean 1.91 Å, is empty, with 1 O at 1.77 Å, 4 O at 1.93 to 2.15 Å and 1 O at 2.50 Å from its middle. A site of Al, which in the perfect crystal has 6 neighbours at a mean 1.91 Å, is empty, with 1 O at 1.77 Å, 4 O at 1.93 to 2.14 Å and 1 O at 2.50 Å from its middle. In all, the count of empty sites is 2, and that of guests and atoms off their own sites 4. The host's other largest moves are O by 0.58 Å, Al by 0.36 Å and Al by 0.36 Å.", "nearest_atoms_Å": ["Al -0.19 -1.52 2.39", "Al -0.11 1.52 -1.85", "O 0.76 0.01 -1.35", "In -0.15 0.00 0.27", "Al 2.46 -0.02 -1.76", "O 1.37 -1.40 1.41", "O -1.68 1.40 -0.87", "O -1.07 -2.78 1.47", "O 0.77 2.77 -0.93", "O -1.06 -0.02 1.89", "O -0.87 2.76 -2.97", "Al -0.06 -1.47 -2.21", "O 1.41 1.43 -3.09", "O -1.57 -1.28 -0.87", "O 1.27 1.27 1.41", "O -0.97 0.11 -3.03", "O -0.94 2.64 1.50", "O 0.63 -2.64 -0.96", "Al -0.17 -1.39 4.72", "Al -0.13 1.39 -4.18"]}, "Bader_charges_and_volumes_in_r²SCAN": "In +1.97 e and 10.6 Å³; Al +2.58 e and 2.9 Å³; O -1.58 e and 9.9 Å³", "elastic_dipole_eV": {"r²SCAN": [16.3, 22.9, 98.7, -6.6, -12.1, -2.8], "HSE06": [15.9, 22.6, 98.2, -6.5, -12.2, -2.8], "PBEsol": [16.0, 21.9, 94.0, -6.2, -11.2, -2.5]}, "relaxation_volume_Å3": {"r²SCAN": 29.9, "HSE06": 29.5, "PBEsol": 30.3}, "relaxation_volume_with_the_Fermi_level_at_the_conduction_band_Å3": {"r²SCAN": 53.8, "HSE06": 54.1, "PBEsol": 54.1}}, "hop": {"largest_moves_between_its_ends": "In by (-0.1, -2.2, -0.2) Å", "barrier_eV": {"r²SCAN": 3.53, "HSE06": 3.5, "PBEsol": 3.37}, "migration_dipole_eV": {"r²SCAN": [-7.0, -0.4, 36.2, -6.6, -12.1, -2.8], "HSE06": [-6.9, -0.2, 36.3, -6.5, -12.2, -2.8], "PBEsol": [-6.0, -0.1, 33.5, -6.2, -11.2, -2.5]}, "migration_volume_Å3": {"r²SCAN": 6.6, "HSE06": 6.6, "PBEsol": 6.6}, "slopes_of_the_barrier": {"meV_per_%_of_biaxial_strain": {"(0 0 1)": {"r²SCAN": 244, "HSE06": 247, "PBEsol": 229}}, "meV_per_%_of_strain_under_uniaxial_stress": {"[1 0 0]": {"r²SCAN": 116, "HSE06": 118, "PBEsol": 109}, "[0 1 0]": {"r²SCAN": 60, "HSE06": 59, "PBEsol": 55}, "[1 1 0]": {"r²SCAN": 83, "HSE06": 83, "PBEsol": 78}}}, "classical_rates_with_an_assumed_prefactor_of_1e13_per_s": {"at_400_°C": {"log10_of_hops_per_s": {"r²SCAN": -13.4, "HSE06": -13.2, "PBEsol": -12.2}, "factor_at_1_GPa_of_pressure": {"r²SCAN": 0.49, "HSE06": 0.49, "PBEsol": 0.49}, "range_of_the_methods_in_decades": 1.2}, "at_1000_°C": {"log10_of_hops_per_s": {"r²SCAN": -1.0, "HSE06": -0.8, "PBEsol": -0.3}, "factor_at_1_GPa_of_pressure": {"r²SCAN": 0.69, "HSE06": 0.69, "PBEsol": 0.69}, "range_of_the_methods_in_decades": 0.6}}}, "agreement_of_the_methods": "Each of the defect's volumes and slopes has 3 methods. Of the 9 that aren't close to zero, they agree on every sign, and their range is a median 4% of the largest size.", "series_in_r²SCAN": {"hydrostatic_pressure": {"volume_change_%": [-1.5, 0.0, 1.5], "pressure_GPa": [3.96, 0.0, -3.71], "lowest_form": {"mean_distance_from_In_to_its_5_nearest_O_Å": [2.06, 2.069, 2.078]}, "saddle": {"mean_distance_from_In_to_its_2_nearest_O_Å": [1.855, 1.863, 1.871]}, "barrier_eV": [3.684, 3.527, 3.369]}, "biaxial_strain_on_(0 0 1)": {"strain_%": [-2.0, -1.0, 0.0, 1.0, 2.0], "stress_GPa": [-12.97, -6.27, 0.0, 5.85, 11.31], "volume_change_per_unit_strain": 1.53, "lowest_form": {"mean_distance_from_In_to_its_5_nearest_O_Å": [2.049, 2.059, 2.069, 2.079, 2.09]}, "saddle": {"mean_distance_from_In_to_its_2_nearest_O_Å": [1.857, 1.86, 1.863, 1.866, 1.869]}, "barrier_eV": [2.98, 3.268, 3.527, 3.755, 3.952]}, "uniaxial_stress_along_[1 0 0]_unless_another_is_named": {"strain_%": [-1.0, 0.0, 1.0], "stress_GPa": [-4.31, 0.0, 4.23], "volume_change_per_unit_strain": 0.54, "lowest_form": {"direction": ["[1 1 0]", null, "[0 1 0]"], "mean_distance_from_In_to_its_5_nearest_O_Å": [2.064, 2.069, 2.072]}, "saddle": {"direction": ["[1 0 0]", null, "[0 1 0]"], "mean_distance_from_In_to_its_2_nearest_O_Å": [1.861, 1.863, 1.865]}, "barrier_eV": [3.433, 3.527, 3.613]}}, "run_times": ["r²SCAN relaxation and search for lower states of the perfect supercell, in the DFT code (190 atoms): 118 s on 8 vCPUs (AMD EPYC).", "r²SCAN relaxation and search for lower states, in the DFT code (191 atoms): 227 s on 8 vCPUs (Intel Xeon).", "r²SCAN relaxations and searches for lower states under strain of the perfect supercell, in the DFT code, 5 runs (190 atoms): 191 to 291 s each on 8 vCPUs (AMD EPYC).", "r²SCAN relaxations and searches for lower states under strain, in the DFT code (191 atoms): 970 s on 8 vCPUs (Intel Xeon).", "r²SCAN saddle search and search for lower states, in the DFT code (191 atoms): 441 s on 8 vCPUs (AMD EPYC).", "r²SCAN saddle searches and searches for lower states under strain, in the DFT code (191 atoms): 905 s on 8 vCPUs (Intel Xeon).", "HSE06 relaxation and search for lower states of the perfect supercell, in the DFT code (190 atoms): 35 s on one H200.", "HSE06 relaxation and search for lower states, in the DFT code (191 atoms): 22 s on one H200.", "HSE06 saddle search and search for lower states, in the DFT code (191 atoms): 22 s on one H200.", "PBEsol relaxation and search for lower states of the perfect supercell, in the DFT code (190 atoms): 55 s on 8 vCPUs (AMD EPYC).", "PBEsol relaxation and search for lower states, in the DFT code (191 atoms): 71 s on 8 vCPUs (AMD EPYC).", "PBEsol saddle search and search for lower states, in the DFT code (191 atoms): 73 s on 8 vCPUs (AMD EPYC)."]}